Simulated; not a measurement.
{"step": "Pt(CH2CHCH2)2* → Pt(CH2CHCH2)(CH2CHCH)* + H*", "face": "PtSi(011)", "about": "Part of a network of reactions for the thermal atomic layer deposition of PtSi on itself. The slab was cut from the crystal at rev-vdW-DF2's lattice (a = 5.657, b = 3.626, c = 5.967 Å), and is 8.2 Å thick, with its lowest 50% of atoms held and Si outermost. In rev-vdW-DF2 it had the lowest surface energy of 37 endings of 9 low-index faces that aren't polar, each in its smallest cell, at chemical potentials midway between those of the film's equilibria with its two neighbouring solids. In rev-vdW-DF2's tests of this slab with Cl, CO and an adatom, a finer k-mesh than the energies' moved an energy of adsorption by up to 0.02 eV (1.4%), and more held layers by 0.11 eV (9.7%), where the percentages are of those energies' mean size.", "method": "Plane-wave PAW DFT in our DFT code. rev-vdW-DF2 made the structures and vibrations, from starts that learned potentials proposed, and r²SCAN+rVV10, optB88-vdW and RPBE are single points on those structures. optB88-vdW is close kin to rev-vdW-DF2, so their agreement shows little, and RPBE has no dispersion, so it binds large fragments too weakly. A star marks what is adsorbed. Each fragment is alone in its cell on a clean face, where a film that grows is crowded and rough. Energies are electronic, with no zero-point energy unless they say so. The slab is Pt48Si48, with its lowest 48 atoms held, in a cell of 1.58 nm² by 25 Å, with a dipole correction. Its k-mesh is 2×2 shifted for structures and 2×2 shifted for energies, which are extrapolated from a Gaussian smearing of 0.2 eV. Each energy had a search for lower electronic states. rev-vdW-DF2's also tested for a magnet, and the other methods have spin only where it found one. Wavenumbers are with the slab held still, so by the reduced mass the stretch of a bond to one of its atoms is too low, by up to about half where that atom is much the lighter. Reactants and products are each at their lowest found, and apart, from runs that aren't among those timed here. For a metal complex that any cycle doses, a whole silane, H2, O2, O3 and N2O, that is only among the forms in which it lands from the gas. Free molecules and solids were relaxed in rev-vdW-DF2 too, in cells and meshes of their own, and each method has one cutoff for them and the slab. Atoms count as bonded within 1.22 times the sum of their covalent radii plus 0.1 Å, and hollows of different stacking aren't told apart.", "search": "The learned potential PET-MAD began 18 scans and 40 guesses with the bonds half made, and refined the lowest, which it also tried at 24 other places. Another learned potential climbed from 32 copies of the lowest tops. DFT tried 1 of the lowest paths, and a lower one may exist. Moves between sites and conformers are taken to be faster than the step. One calculator jumped between all these structures, which is the likely cause of any warning on its trajectory's energy.", "known_errors": ["Against 15 barriers of small molecules on Ru, Rh, Ir and NiAl, derived from measurements (three are those of functionals that match molecular beams, one of them RPBE), the mean absolute error was 0.41 eV (46% of the mean size) in rev-vdW-DF2, 0.50 (55%) in r²SCAN+rVV10, 0.35 (39%) in optB88-vdW and 0.16 (18%) in RPBE. On average rev-vdW-DF2 put the 7 from the gas 0.56 eV (77%) too low, the 5 splittings on the surface 0.29 eV (31%) too low and the 3 recombinations 0.28 eV (22%) too high. In rev-vdW-DF2, 29 differences between them of over 0.2 eV (0.87 on average) were 58% off, and 86% had the right sign. So rev-vdW-DF2 missed our pass mark (0.2 eV and 25%, with differences under 50% off and 85% right in sign). RPBE met it. Trends between faces are barely tested. No measured case had a halogen, a precursor or a large ligand, or was on Mo or a silicide.", "In all 26 whole reactions that were checked against tabulated enthalpies (of metal halides, carbonyls and RuO₄), all four methods put the way from the gaseous precursor to the film too far uphill, by a mean 1.6 to 1.9 eV a molecule (47% to 57% of the mean size). Their spread doesn't show this error, and how it's shared among the steps is unknown.", "A random 162 steps were searched again on PET-MAD alone, about three times as hard and from another seed. In rev-vdW-DF2 its top was over 0.1 eV lower (about 14% of a typical barrier) in 24, and that much higher in 11. Only 10 of the lower ones were converged saddles that lead to the products, and those were at most 0.5 eV lower.", "As a test of the program alone, VASP made r²SCAN+rVV10 single points on the same structures for 1099 steps of smaller fragments without spin. Its barriers differed from our DFT code's by a mean 0.004 eV (0.6% of their mean size), and by at most 0.03."], "outcome": "The top is a saddle that was converged on DFT's forces, with a negative curvature along its mode. DFT relaxations from its two sides gave the structures before and after it. Those could stop at 0.05 eV/Å, so either may be a shelf and no true minimum.", "top_above_the_reactants_eV": {"rev-vdW-DF2": 0.97, "r²SCAN+rVV10": 1.0, "optB88-vdW": 1.03, "RPBE": 0.95, "range": "0.08 eV, 8% of their mean size (0.06 eV without RPBE)"}, "top_above_the_free_molecule_eV": {"rev-vdW-DF2": -2.91, "r²SCAN+rVV10": -3.45, "optB88-vdW": -2.9, "RPBE": -1.46, "range": "1.99 eV, 74% of their mean size (0.55 eV without RPBE)", "signs": "agree"}, "reaction_energy_eV": {"rev-vdW-DF2": -0.28, "r²SCAN+rVV10": -0.48, "optB88-vdW": -0.22, "RPBE": -0.2, "range": "0.28 eV, 95% of their mean size (0.26 eV without RPBE)", "signs": "agree"}, "rates": {"about": "By transition-state theory, at kT/h over the highest in free energy of the top and the two sides, with no tunnelling, diffusion or count of equivalent paths. Where two fragments meet, a constant is per site, and is to be multiplied by both coverages. The adsorbate's atoms vibrate harmonically on a rigid slab, with imaginary modes and those under 50 cm⁻¹ raised to that, which understates the entropy of what is loosely bound.", "°C": [200, 300, 400], "forward": {"rev-vdW-DF2_zero_point_change_to_the_top_eV": -0.15, "rev-vdW-DF2_prefactor_over_the_top_at_300_°C_per_s": "2.2e+12", "log10_rate_constant_per_s": {"rev-vdW-DF2": [3.6, 5.2, 6.3], "r²SCAN+rVV10": [3.3, 4.9, 6.0], "optB88-vdW": [3.0, 4.6, 5.8], "RPBE": [3.9, 5.4, 6.4], "range": [0.9, 0.8, 0.6], "range_without_RPBE": [0.6, 0.6, 0.5]}}, "backward": {"rev-vdW-DF2_zero_point_change_to_the_top_eV": -0.06, "rev-vdW-DF2_prefactor_over_the_top_at_300_°C_per_s": "1.4e+13", "log10_rate_constant_per_s": {"rev-vdW-DF2": [0.4, 2.6, 4.2], "r²SCAN+rVV10": [-2.1, 0.6, 2.5], "optB88-vdW": [0.4, 2.7, 4.3], "RPBE": [1.5, 3.6, 5.0], "range": [3.6, 3.0, 2.5], "range_without_RPBE": [2.5, 2.1, 1.8]}}, "from_the_gas": {"about": "Of an ideal gas that is trapped at every collision, and then either leaves or takes this step, on 15 sites a nm².", "collisions_per_site_and_s_at_10_Pa": [4800.0, 4400.0, 4100.0], "log10_chance_per_collision": {"rev-vdW-DF2": [0.0, 0.0, 0.0], "r²SCAN+rVV10": [0.0, 0.0, 0.0], "optB88-vdW": [0.0, 0.0, 0.0], "RPBE": [0.0, 0.0, 0.0], "range": [0.0, 0.0, 0.0], "range_without_RPBE": [0.0, 0.0, 0.0]}}}, "in_rev-vdW-DF2": {"apart": {"Pt(CH2CHCH2)2*": "Pt to 2 Pt and 1 Si; C to 1 Si (×2)", "Pt(CH2CHCH2)(CH2CHCH)*": "Pt to 2 Pt and 1 Si; C to 1 Si (×3)", "H*": "H to 1 Si"}, "along_the_path": {"before": {"eV_against_the_top_on_the_structures_mesh": -0.84, "parting_C10–H12_Å": 1.09, "bonded": "Pt to 2 Pt and 1 Si; C to 1 Si (×2)"}, "top": {"eV_against_the_top_on_the_structures_mesh": 0.0, "parting_C10–H12_Å": 1.72, "bonded": "Pt to 2 Pt and 1 Si; C to 1 Si (×2); H to 1 Pt"}, "after": {"eV_against_the_top_on_the_structures_mesh": -0.02, "parting_C10–H12_Å": 2.0, "bonded": "Pt to 2 Pt and 1 Si; C to 1 Si (×2); H to 1 Pt"}}, "at_the_top": {"bonds_to_the_slab_Å": {"Pt1–Si(s)": [2.37], "Pt1–Pt(s)": [2.86, 2.96], "C7–Si(s)": [1.92], "H12–Pt(s)": [1.95], "C15–Si(s)": [1.93]}, "own_bonds_Å": {"Pt1–C2": 2.14, "Pt1–C5": 2.23, "C2–C5": 1.42, "C5–C7": 1.51, "Pt1–C10": 2.12, "Pt1–H12": 1.69, "C10–C13": 1.34, "C13–C15": 1.5}, "bader_charge_e": -1.43, "bader_charges_e": {"Pt1": -0.11, "C2": -0.09, "C5": -0.07, "C7": -0.62, "C10": -0.19, "C13": -0.02, "C15": -0.63}, "work_function_eV": {"clean": 5.07, "with_it": 4.48}, "d_band_centre_of_the_bonded_atoms_when_clean_eV": -3.4, "largest_move_of_a_slab_atom_Å": 0.09, "wavenumbers_cm-1": "309i 51 72 98 108 132 159 161 249 253 321 374 386 448 473 512 589 592 657 713 727 742 783 867 908 936 949 955 1020 1084 1105 1113 1164 1178 1209 1270 1356 1383 1385 1454 1545 1600 2907 2914 2974 2982 3013 3015 3026 3046 3105", "structure_Å": "Pt1 0.00 0.00 1.48; C2 -0.40 -1.01 3.32; H3 -1.42 -0.78 3.62; H4 0.37 -0.75 4.05; C5 -0.16 -2.04 2.37; H6 0.83 -2.50 2.37; C7 -1.25 -2.93 1.80; H8 -1.28 -3.87 2.37; H9 -2.24 -2.45 1.88; C10 0.05 1.87 2.47; H11 -0.89 2.15 2.96; H12 -0.12 1.54 0.78; C13 1.10 2.71 2.53; H14 0.98 3.63 3.11; C15 2.45 2.50 1.92; H16 2.84 1.50 2.16; H17 3.18 3.24 2.29; Pt(s) -0.75 -1.15 -1.14; Pt(s) 0.72 1.30 -0.96; Si(s) 1.56 -0.94 -0.05; Si(s) -0.97 -3.38 -0.04; Si(s) 2.67 2.51 0.00"}}, "run_times": ["a search for a fragment's poses with the learned potential PET-MAD (113 atoms): 1,345 s on 16 vCPUs (AMD EPYC).", "a search for a step's saddles with the learned potential PET-MAD (113 atoms): 1,086 s on 16 vCPUs (Intel Xeon).", "rev-vdW-DF2 search for a saddle and its ends in our DFT code, with the learned potential PET-MAD choosing the steps (113 atoms): 2,884 s on 16 vCPUs (Intel Xeon).", "rev-vdW-DF2 relaxation of a slab in our DFT code (96 atoms): 43 s on 16 vCPUs (AMD EPYC).", "rev-vdW-DF2 single point on a slab in our DFT code, with a search for lower electronic states, 3 runs (96 to 113 atoms): 25 to 433 s each on 16 vCPUs (AMD EPYC, Intel Xeon).", "r²SCAN+rVV10 single point on a slab in our DFT code, with a search for lower electronic states, 2 runs (96 to 113 atoms): 137 to 260 s each on 16 vCPUs (AMD EPYC).", "optB88-vdW single point on a slab in our DFT code, with a search for lower electronic states, 2 runs (96 to 113 atoms): 42 to 44 s each on 16 vCPUs (AMD EPYC).", "RPBE single point on a slab in our DFT code, with a search for lower electronic states, 2 runs (96 to 113 atoms): 25 to 32 s each on 16 vCPUs (AMD EPYC).", "searches for saddles and their ends with a learned potential, and not DFT (113 atoms): 29 s on one shared H100.", "rev-vdW-DF2 force constants of an adsorbate by finite differences in our DFT code, 3 runs (113 atoms): 815 to 1,521 s each on 16 vCPUs (AMD EPYC, Intel Xeon)."]}